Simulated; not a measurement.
{"formula": "NdVO4", "space_group": "I4_1/amd", "property": "the electronic and static permittivities, Born charges and optical vibrations at Γ", "method": {"name": "the dielectric response, starting from the crystal as relaxed in r²SCAN+D4", "program": "our DFT code", "run_in": "r²SCAN+D4", "as_run": ["Our DFT code calculated the response to a field by perturbation theory in r²SCAN, and the vibrations at Γ from displacements in r²SCAN+D4, for the relaxed crystal."], "by_quantity": ["birefringence: r²SCAN, of the electrons alone, at long wavelengths; in size", "electronic permittivity: r²SCAN", "refractive index: r²SCAN, of the electrons alone, at long wavelengths"], "in_general": "Perturbation theory gives the electronic permittivity and, except in most magnets, the Born charges. Where it can't take the ground state's functional, another stands in. Harmonic vibrations give the ions' part. Against measurements, r²SCAN's electronic permittivity was typically 5% off (HSE06's 2%), at worst 31% high or 66% low, and the top frequency 3%. Across 120 crystals, r²SCAN's static permittivity was typically 4% off below 20, and 21% above. Our DFT code gives the electrons' response and force constants. A repeat uses VASP. Our own scripts take slopes where runs give only forces or Berry phases, impose symmetry and sum rules, find the modes, and apply Gonze and Lee's formulas.", "caveats": ["Our PAW files hold the 4f electrons of Nd in the core, as those of a trivalent ion, so its 4f moments and levels are left out unless a method treats that shell by name."]}, "notes": ["Our DFT code calculated the response to a field by perturbation theory in r²SCAN, and the vibrations at Γ from displacements in r²SCAN+D4, for the relaxed crystal."], "structure": {"origin_choice": 2, "cell": {"a": 7.342, "c": 6.429}, "sites": [["Nd", "4a", 0, 0.75, 0.125], ["V", "4b", 0, 0.25, 0.375], ["O", "16h", 0, 0.0705, 0.2062]], "relaxed_in": "r²SCAN+D4", "starting_structure": "a measured one from the Crystallography Open Database"}, "values": {"electronic_permittivity": "3.92 (in r²SCAN)", "static_permittivity": 10.4, "refractive_index": "1.98 (in r²SCAN)", "birefringence": "0.2 (in r²SCAN)", "lowest_optical_vibration_at_Γ_in_cm⁻¹": 80, "highest_vibration_at_Γ_without_the_longitudinal_shift_in_cm⁻¹": 904, "highest_vibration_at_Γ_with_the_longitudinal_shift_in_cm⁻¹": 960}, "notes_on_the_results": {"notes": ["Electronic permittivity ε∞, with the ions held: 3.65 in the plane of a and b and 4.46 along c, with a mean of 3.92. Well below the gap and above the vibrations, the mean gives a refractive index of 1.980, and the birefringence is 0.200, with the higher index for a field along c.", "Born charges in e, as means over directions: Nd +4.48 (principal values +4.21, +4.21 and +5.04), V +3.81 (principal values +3.33, +3.33 and +4.79), O −2.07 (principal values −3.94, −1.52 and −0.77).", "Static permittivity, with the ions free and the cell held: 9.09 in the plane of a and b and 13.2 along c, with a mean of 10.4. Of the 6.52 that the ions add to the mean, 2.34 comes from the vibration at 229 cm⁻¹ (kinetic energy 45% O, 42% Nd and 12% V), 2.28 from that at 171 cm⁻¹ (39% O, 36% Nd and 25% V) and 0.87 from that at 791 cm⁻¹ (67% O and 33% V). The polar vibrations' mean frequency, weighted by what each adds and taken over inverse squares, is 223 cm⁻¹.", "Optical vibrations at Γ, without the longitudinal shift, run from 80 to 904 cm⁻¹, and number 33. The lowest one's kinetic energy is 100% O, and the highest one's 100% O. With the field that a long polar wave brings, the highest frequency in any direction is 960 cm⁻¹, and that vibration's kinetic energy is 66% O and 34% V."]}, "run_times": {"this_calculation": ["Our DFT code, r²SCAN+D4 finite-difference Γ-point phonons with their ground state (12 atoms, 45 k-points): 26 s on 16 vCPUs (AMD EPYC).", "Our DFT code, r²SCAN DFPT permittivity and Born charges with their ground state (12 atoms, 45 k-points): 54 s on 4 vCPUs (AMD EPYC).", "Together these used 11 vCPU-minutes."]}}